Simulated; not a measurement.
{"formula": "Bi2CdGeO6", "space_group": "P2_1/c", "property": "electric field gradients and quadrupole couplings", "method": {"name": "r²SCAN", "program": "dft", "known_error": "In our tests on 74 crystals, 83 quadrupole couplings of various elements lay typically 10% from the measured ones, and within 25% four times in five, though small ones can be far off."}, "notes": ["The gradients are for atoms at rest. Vzz is the tensor's principal value of largest size. A coupling is the size of eQVzz/h, for the isotope's tabulated quadrupole moment Q (Stone, IAEA, INDC(NDS)-0833, 2021, and for Bi arXiv:2503.19488). A site's number counts its element's sites in the structure's order. The gradients are calculated with harder PAW data than usual, which can change the gradients at elements other than Bi by about a tenth.", "Spin–orbit coupling is left out, which can move the gradients at and beside Bi. In our tests it moved some heavy elements' by next to nothing, and Bi's in Bi₂Se₃ by over half.", "The remaining notes are on the crystal's structure and ground state.", "With spin–orbit coupling a gap in r²SCAN is usually too narrow, so it needn't be nearer the real one than the gap without."], "caution": "Some of these results are doubtful; see the notes after them.", "values": {"sites": {"Bi1": {"Vzz_1e21_V_per_m2": -59.9, "asymmetry": 0.53, "Vzz_axis": "at 26° to its shortest bond (to O)", "isotope": "209Bi", "quadrupole_coupling_size_MHz": 611, "highest_NQR_line_MHz": 99.6}, "Bi2": {"Vzz_1e21_V_per_m2": -41.7, "asymmetry": 0.44, "Vzz_axis": "at 48° to its shortest bond (to O)", "isotope": "209Bi", "quadrupole_coupling_size_MHz": 426, "highest_NQR_line_MHz": 69.8}, "Cd": {"Vzz_1e21_V_per_m2": -8.42, "asymmetry": 0.41}, "Ge": {"Vzz_1e21_V_per_m2": 2.93, "asymmetry": 0.9, "isotope": "73Ge", "quadrupole_coupling_size_MHz": 13.9, "highest_NQR_line_MHz": 2.16}, "O1": {"Vzz_1e21_V_per_m2": 8.94, "asymmetry": 0.92, "isotope": "17O", "quadrupole_coupling_size_MHz": 5.53, "highest_NQR_line_MHz": 1.48}, "O2": {"Vzz_1e21_V_per_m2": 8.41, "asymmetry": 0.96, "isotope": "17O", "quadrupole_coupling_size_MHz": 5.21, "highest_NQR_line_MHz": 1.39}, "O3": {"Vzz_1e21_V_per_m2": 8.39, "asymmetry": 0.76, "isotope": "17O", "quadrupole_coupling_size_MHz": 5.19, "highest_NQR_line_MHz": 1.43}, "O4": {"Vzz_1e21_V_per_m2": 8.94, "asymmetry": 0.31, "isotope": "17O", "quadrupole_coupling_size_MHz": 5.53, "highest_NQR_line_MHz": 1.63}, "O5": {"Vzz_1e21_V_per_m2": -4.83, "asymmetry": 0.67, "isotope": "17O", "quadrupole_coupling_size_MHz": 2.99, "highest_NQR_line_MHz": 0.835}, "O6": {"Vzz_1e21_V_per_m2": -5.57, "asymmetry": 0.76, "isotope": "17O", "quadrupole_coupling_size_MHz": 3.45, "highest_NQR_line_MHz": 0.949}}}, "structure": {"cell": {"a": 10.227, "b": 5.62, "c": 14.51, "beta": 133.54}, "sites": [["Bi", "4e", 0.1408, 0.2155, 0.25], ["Bi", "4e", 0.3402, 0.7158, 0.232], ["Cd", "4e", 0.3899, 0.7452, -0.0003], ["Ge", "4e", 0.1521, 0.2337, 0.0003], ["O", "4e", 0.0729, 0.6371, 0.6272], ["O", "4e", 0.1772, 0.13, 0.6208], ["O", "4e", 0.1962, 0.066, 0.4314], ["O", "4e", 0.2981, -0.0111, 0.0681], ["O", "4e", 0.3287, 0.5094, 0.3548], ["O", "4e", 0.3794, 0.0112, 0.3505]], "relaxed_in": "r²SCAN", "starting_structure": "a calculated one from the Materials Project"}, "ground_state": {"method": "r²SCAN", "program": "dft", "energy_above_hull_meV_per_atom": 0, "magnetic_order": "none"}, "notes_on_the_results": {"notes": ["By Löwdin's projections, Bi1's p orbital along the axis of Vzz holds 0.69 electrons, and the two across it 0.51 each on average; Bi2's p orbital along the axis of Vzz holds 0.66 electrons, and the two across it 0.51 each on average. These counts move charge from anions to cations, so they compare only between sites with like neighbours, and to about 0.03 electron. In our tests an imbalance of under 0.2 electron followed the gradient poorly.", "Where the asymmetry is near 1, Vzz's sign and axis say little.", "The remaining notes are on the crystal's structure and ground state.", "The ground state's band edges weren't searched for again with spin–orbit coupling, so its gap with that may be too wide.", "Without spin–orbit coupling, a wide gap in r²SCAN of an oxide of Bi is typically within about 10% of the measured edge of absorption."]}, "run_times": {"this_property": ["r²SCAN single point with electric field gradients (40 atoms, 72 k-points, 800 eV cutoff): 1.7 min on 16 vCPUs (Intel Xeon).", "r²SCAN single point (40 atoms, 72 k-points): 80 s on 16 vCPUs (Intel Xeon).", "Together these used 49 vCPU-minutes."]}}